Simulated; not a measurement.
{"material": "amorphous Hf₅₄Al₄₆ oxynitride with 50% N", "nominal_atomic_percent": {"Al": 19.04, "Hf": 22.35, "N": 29.3, "O": 29.3}, "how_its_cells_were_made": "The learned potential PET-MAD-S 1.6 cooled 6 melts of about 99 atoms (starting temperature 4300 to 4400 K) at 94 to 97 K/ps, with its pressure corrected to DFT's, to 45% of their starting temperature, and then to 300 K in a few ps. VASP, in r²SCAN+rVV10 without spin, then relaxed each glass's atoms and volume at 0 K. Springs kept the hot anions from pairing. So fast a quench leaves more disorder than a real glass has, and the composition may really crystallise or unmix.", "cell": "Number 4 of 6. One cell's values scatter about the glass's.", "atoms_in_the_cell": {"Al": 19, "Hf": 22, "N": 29, "O": 29}, "structure": {"method": "A learned potential's quench, last relaxed in r²SCAN+rVV10 by our DFT code.", "cubic_cell_side_angstrom": 10.659, "positions_angstrom": {"Al": [[3.75, 2.85, 5.56], [1.29, 3.35, 0.28], [6.71, 2.13, 6.44], [10.12, 1.55, 9.22], [3.95, 5.6, 4.67], [7.62, 7.03, 10.12], [9.4, 5.42, 1.57], [2.11, 0.63, 4.72], [5.52, 7.46, 5.42], [1.38, 4.46, 4.73], [7.99, 1.55, 3.9], [8.24, 7.77, 2.49], [7.73, 9.48, 5.31], [10.28, 3.19, 2.97], [1.06, 6.83, 2.23], [3.08, 9.13, 1.1], [3.38, 8.72, 3.67], [4.94, 3.51, 0.94], [2.88, 2.91, 2.63]], "Hf": [[5.47, 1.22, 9.39], [8.53, 0.82, 1.09], [9.72, 7.4, 6.91], [7.85, 9.92, 8.72], [10.44, 8.81, 0.22], [9.68, 3.58, 6.49], [2.64, 10.45, 9.1], [10.61, 9.18, 3.48], [10.23, 10.61, 6.35], [2.01, 8.45, 6.55], [7.66, 3.93, 9.56], [5.02, 0.8, 3.36], [5.48, 5.17, 7.52], [5.92, 9.7, 0.95], [7.62, 5.0, 4.56], [2.21, 2.61, 7.8], [2.37, 5.57, 7.63], [4.72, 10.46, 6.46], [4.73, 7.99, 9.01], [5.44, 6.92, 2.09], [3.31, 5.79, 0.11], [10.55, 5.84, 9.56]], "N": [[9.91, 7.2, 1.88], [4.12, 7.67, 0.5], [0.19, 8.45, 5.55], [4.39, 9.69, 2.42], [3.59, 9.15, 7.82], [4.94, 5.24, 1.31], [2.27, 1.82, 6.03], [7.05, 0.24, 10.42], [9.69, 9.91, 1.72], [1.8, 8.5, 2.63], [9.32, 7.6, 9.47], [3.12, 4.01, 4.21], [3.96, 6.06, 8.88], [4.4, 7.2, 3.89], [4.34, 10.18, 10.31], [8.7, 9.21, 6.93], [7.06, 7.97, 1.1], [0.86, 6.98, 7.92], [10.0, 1.79, 7.41], [5.18, 1.63, 5.37], [5.75, 5.44, 5.39], [3.67, 1.37, 8.39], [6.54, 0.6, 7.68], [7.88, 2.98, 5.17], [3.74, 3.98, 7.09], [5.98, 3.01, 10.24], [6.9, 0.62, 2.55], [3.05, 9.74, 5.17], [5.95, 9.26, 5.36]], "O": [[10.62, 4.53, 0.58], [8.57, 8.62, 3.98], [8.9, 5.73, 5.9], [0.99, 4.41, 6.54], [1.11, 2.84, 2.07], [9.49, 4.57, 8.38], [4.7, 2.5, 2.31], [9.19, 1.9, 2.67], [1.66, 9.55, 0.04], [1.66, 4.51, 9.32], [5.5, 7.23, 7.18], [1.12, 1.94, 9.74], [8.3, 5.44, 0.22], [3.02, 3.62, 0.76], [2.89, 1.26, 3.31], [1.07, 5.6, 3.43], [8.49, 0.39, 5.12], [9.65, 10.52, 9.69], [0.03, 3.3, 4.65], [7.22, 6.44, 3.17], [6.66, 8.43, 9.27], [1.43, 6.67, 0.44], [8.97, 2.39, 10.29], [6.86, 3.52, 7.62], [2.86, 6.56, 5.91], [9.01, 4.47, 2.94], [0.41, 0.24, 4.45], [6.78, 5.77, 9.04], [1.09, 10.08, 7.64]]}}, "density": {"method": "The volume that VASP's r²SCAN+rVV10 gave after the learned potential's quench.", "known_error": "It was 4% from the measured density (root mean square) in 45 oxide glasses and dense films.", "g_per_cm3": 7.28}, "thermal_conductivity": {"method": "Calculated by the harmonic theory of Allen and Feldman, in r²SCAN+rVV10 without spin, by our plane-wave PAW DFT code. That relaxed the cell's atoms again at its volume, to 0.003 eV/Å, and found its force constants by perturbation theory, at 500 eV and Γ. They were interpolated to 4×4×4 wavevectors, with the long-ranged forces of the Born charges. A mode's diffusivity sums its couplings to the others by the heat flux, and we gave that sum's delta function a Gaussian's standard deviation of 1.3 meV, which is four spacings of the lower half of the modes. The modes have Bose–Einstein statistics, and the structure is frozen at every temperature. Anharmonicity, the long free paths of sound waves, any electrons' heat and a film's interfaces are left out.", "known_error": "It usually reads low, and it failed its check on films. For about 55 bulk oxide glasses at room temperature, it gave a median 0.8 of the measured value, and 0.65 to 1.1 for eight in ten. About a quarter of those were measured as diffusivities, which we multiplied by our own heat capacities. For 19 oxide and nitride films the median was 0.8 too, but that range was 0.5 to 1.6, and it predicted the changes between one laboratory's films no better than assuming none. In–Zn and In–Ga–Zn oxides read 0.45 to 0.75, and no oxide of Hf or Zr could be checked. Other temperatures are nearly unchecked, and the cold values can be much lower still, as Si₃N₄'s was at 100 K.", "at_300_k_w_per_m_k": 0.801, "along_x_y_and_z_at_300_k_w_per_m_k": [0.781, 0.862, 0.759], "by_temperature_w_per_m_k": {"100 K": 0.372, "150 K": 0.524, "200 K": 0.643, "250 K": 0.734, "300 K": 0.801, "400 K": 0.888, "500 K": 0.938, "600 K": 0.968}}, "dielectric_response": {"method": "Perturbation theory in r²SCAN+rVV10 by our DFT code, on a shifted 2×2×2 mesh, with the ions' part from the harmonic modes at Γ. One soft mode can dominate that part in a cell.", "known_error": "These weren't themselves checked against measurements. In 356 oxide cells both constants were a median 2% above those of a method in VASP, whose static constant erred by about 25% against measured oxides. That one was 1.6 to 1.8 times too high for five of nine films with much La or Zr, and only 0.4 to 0.6 of the four highest measured constants, those of Nb₂O₅, SrTa₂O₆, LaLuO₃ and a bismuth borate.", "electronic_dielectric_constant": 4.97, "static_dielectric_constant": 18.5, "mean_born_charges_e": {"Al": 2.89, "Hf": 4.59, "N": -2.96, "O": -2.41}}, "run_times": ["r²SCAN+rVV10 relaxation, perturbation theory with a field and Allen–Feldman sums in our DFT code (99 atoms): 690 s on 16 vCPUs (AMD EPYC)."]}